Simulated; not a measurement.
{"formula": "K2NaHTe", "space_group": "P4/mmm", "property": "band gap", "method": {"name": "HSE06, without phonons or spin–orbit coupling, but for the values that name the coupling", "program": "dft", "known_error": "In our tests on 150 semiconductors to which it gave 1 to 4 eV, HSE06 missed the measured gap by 0.3 eV on average, and was up to about 1 eV too narrow in ionic ones."}, "notes": ["The change that spin–orbit coupling makes to the gap is from HSE06 made self-consistent with it.", "In our tests on 16 gaps under 4 eV, HSE06 with the coupling was 0.2 eV narrower than measured on average, and it can be 1 eV narrower in an ionic crystal."], "values": {"band_gap_eV": 2.46, "gap_type": "indirect", "valence_top_at": "Γ", "conduction_bottom_at": "A", "least_direct_gap_eV": 3.24, "least_direct_gap_at": "A", "band_gap_with_spin_orbit_eV": 2.3, "least_direct_gap_with_spin_orbit_eV": 3.09}, "structure": {"cell": {"a": 5.225, "c": 4.961}, "sites": [["K", "2e", 0, 0.5, 0.5], ["Na", "1a", 0, 0, 0], ["H", "1b", 0, 0, 0.5], ["Te", "1c", 0.5, 0.5, 0]], "relaxed_in": "r²SCAN+rVV10", "starting_structure": "a calculated one from the Alexandria database"}, "ground_state": {"method": "r²SCAN+rVV10", "program": "dft", "energy_above_hull_meV_per_atom": 46, "band_gap_eV": 2.1, "band_gap_with_spin_orbit_eV": 1.96, "magnetic_order": "none"}, "run_times": {"this_property": ["HSE06 single point with band energies, 2 runs (5 atoms): 8 s (36 k-points, bands at 1 k-point) and 16 s (5×5×5 k-mesh, bands at 4 k-points) on 16 vCPUs (Intel Xeon).", "HSE06+SOC single point with band energies (5 atoms, 36 k-points, bands at 1 k-point): 29 s on 16 vCPUs (Intel Xeon).", "Together these used 14 vCPU-minutes."]}}